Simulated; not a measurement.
{"formula": "Sn4O(PO4)2", "space_group": "P2_1/c", "property": "relaxed structure and formation energy", "method": {"name": "r²SCAN", "program": "dft", "known_error": "On oxides and halides in our tests, it missed measured formation enthalpies by 0.07 eV per atom and volumes by 1% on average. Its competing phases and elements may have used any of our builds. Put on one zero, their energies agreed within 0.13 meV per atom in nine of ten, but about one magnetic run in fifty ended in another state."}, "notes": ["A learned potential took the relaxation's first steps, and DFT finished it. No distortion of lower symmetry was looked for, except any that an order of spins or orbitals brings, so the crystal may be unstable against one.", "The values with spin–orbit coupling rest on a further run, with no atom moved. All the others leave it out.", "The hull is built from a list of measured and predicted phases of these elements, in the same method. Most of those were relaxed by a learned potential and then loosely by DFT, which in a few left the potential's cell as it was.", "A label such as Sn1 counts that element's sites, in the structure's order.", "The formation energy is relative to grey Sn, black P (measured enthalpies usually start from red P or else from white P, which lies higher) and O₂ molecules.", "The relaxed crystal is itself among the listed phases, one from the Materials Project.", "The gap in r²SCAN is typically 20 to 30% too narrow, by our tests."], "values": {"formation_energy_eV_per_atom": -1.912, "energy_above_hull_meV_per_atom": 2, "cohesive_energy_eV_per_atom": 4.94, "band_gap_eV": 3.55, "gap_is_direct": false, "least_direct_gap_eV": 3.58, "density_g_per_cm3": 4.63, "volume_Å3_per_atom": 16.26, "magnetic_order": "none", "formation_energy_with_spin_orbit_eV_per_atom": -1.905, "band_gap_with_spin_orbit_eV": 3.53, "least_direct_gap_with_spin_orbit_eV": 3.56, "dimensions_of_bonding": 3, "is_polar": false, "nearest_neighbours_Å": {"P–O": 1.52, "Sn–O": 2.08}, "neighbours": {"Sn1 and Sn4": "3 O at 2.08 to 2.21 Å [SnO₃ trigonal pyramid]", "Sn2": "4 O at 2.11 to 2.52 Å [SnO₄, all to one side, with angles of 73 to 153°]", "Sn3": "3 O (1 at 2.10, 1 at 2.13 and 1 at 2.15 Å) [SnO₃ trigonal pyramid]", "P1 and P2": "4 O at 1.52 to 1.58 Å", "O1": "1 P at 1.58 Å and 2 Sn at 2.16 and 2.52 Å", "O2, O4, O6, O7, O8 and O9": "1 P at 1.52 to 1.54 Å and 1 Sn at 2.10 to 2.21 Å (P–O–Sn 116 to 152°)", "O3": "3 Sn (1 at 2.08, 1 at 2.10 and 1 at 2.11 Å)", "O5": "1 P at 1.56 Å and 2 Sn at 2.20 and 2.36 Å"}, "shortest_distances_of_other_pairs_Å": {"Sn–Sn": 3.44}, "lowest_mixture_of_other_formulas": [{"formula": "Sn5O2(PO4)2", "space_group": "P-1", "share_of_atoms": 0.567, "formation_energy_eV_per_atom": -1.854, "structure_is_from": "the Materials Project"}, {"formula": "Sn3(PO4)2", "space_group": "P2_1/c", "share_of_atoms": 0.433, "formation_energy_eV_per_atom": -1.993, "structure_is_from": "the Materials Project"}], "energy_above_that_mixture_meV_per_atom": 2}, "structure": {"cell": {"a": 7.432, "b": 9.544, "c": 14.729, "beta": 110.93}, "sites": [["Sn", "4e", 0.1021, 0.178, 0.3992], ["Sn", "4e", 0.166, 0.1228, 0.6712], ["Sn", "4e", 0.3455, 0.0222, 0.1187], ["Sn", "4e", 0.3566, 0.6647, 0.9048], ["P", "4e", 0.0718, 0.5735, 0.3375], ["P", "4e", 0.4044, 0.6611, 0.146], ["O", "4e", 0.02, 0.188, 0.2429], ["O", "4e", 0.0832, 0.5159, 0.6447], ["O", "4e", 0.1151, 0.5402, 0.8846], ["O", "4e", 0.1876, 0.6578, 0.4289], ["O", "4e", 0.1934, 0.6101, 0.1239], ["O", "4e", 0.206, 0.0225, 0.8063], ["O", "4e", 0.4214, 0.6831, 0.6697], ["O", "4e", 0.4639, 0.0749, 0.269], ["O", "4e", 0.4638, 0.6265, 0.0582]], "relaxed_in": "r²SCAN", "before_relaxation": {"source": "a calculated one from the Materials Project", "space_group": "P2_1/c", "cell": {"a": 7.524, "b": 9.701, "c": 14.926, "beta": 110.66}, "sites": [["Sn", "4e", 0.0993, 0.1792, 0.3965], ["Sn", "4e", 0.1677, 0.1207, 0.6718], ["Sn", "4e", 0.347, 0.02, 0.1175], ["Sn", "4e", 0.3564, 0.6621, 0.9059], ["P", "4e", 0.0737, 0.5734, 0.3402], ["P", "4e", 0.4083, 0.6614, 0.1473], ["O", "4e", 0.0184, 0.1869, 0.2393], ["O", "4e", 0.0792, 0.5146, 0.6397], ["O", "4e", 0.114, 0.539, 0.886], ["O", "4e", 0.1927, 0.6558, 0.431], ["O", "4e", 0.1978, 0.6114, 0.1239], ["O", "4e", 0.2049, 0.0234, 0.8082], ["O", "4e", 0.4254, 0.6838, 0.6714], ["O", "4e", 0.4626, 0.0759, 0.2679], ["O", "4e", 0.4714, 0.6276, 0.0607]]}}, "notes_on_the_results": {"notes": ["Through its 3 to 4 O, each Sn shares an edge with 0 to 1 Sn, and corners with 0 to 2 Sn (Sn–O–Sn 118 to 128°) and 2 to 3 P. Through its 4 O, each P shares corners with 5 Sn.", "Another structure of this formula, one from the Materials Project in space group P2_1/c too but with its atoms arranged differently, lies 12 meV per atom above the crystal.", "No moments survive from a start with parallel spins.", "The band gap is indirect, from a point near k = (0.26, 0, 0.04) to a point near k = (0, 0.4, 0). The least direct gap lies at a point near k = (0.37, 0, −0.2). Here k is in the reciprocal axes of the conventional cell."]}, "run_times": {"relaxation_and_ground_state": ["The learned potential PET-MAD, first guess at the structure, which DFT may not use (60 atoms): 17 s on 4 vCPUs (AMD EPYC).", "r²SCAN single point, 2 runs (60 atoms): 28 s (12 k-points, spin-polarised) and 28 s (40 k-points) on 16 vCPUs (AMD EPYC).", "r²SCAN single point (60 atoms, 6 k-points): 25 s on 4 vCPUs (AMD EPYC).", "r²SCAN relaxation (60 atoms, 12 k-points, 6 steps): 37 s on 16 vCPUs (AMD EPYC).", "r²SCAN single point with band energies, 3 runs (60 atoms, 12 k-points): from 24 s (bands at 14 k-points) to 71 s (bands at 81 k-points) on 16 vCPUs (AMD EPYC), summing to 2.7 min.", "r²SCAN+SOC single point with band energies (60 atoms, 6 k-points, bands at 15 k-points): 64 s on 16 vCPUs (AMD EPYC).", "Together these used 87 vCPU-minutes."]}}